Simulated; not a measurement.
{"formula": "Ag3ZrBr2Cl6", "space_group": "C2/m", "property": "Bader charges", "method": {"name": "r²SCAN+rVV10, with Bader's analysis of the density", "program": "our DFT code", "known_error": "In our tests on over 100 crystals, our DFT code's and VASP's mean charges of an element differed by 0.01 e in the median, and by about 0.3 e at most, in perchlorates, where our DFT code's match a calculation with all the electrons."}, "notes": ["A Bader charge is not an oxidation state: in a salt it's usually smaller, and in an alloy it also counts how the atoms share the space.", "Our own script averages the atoms' charges, and gives any maximum of the density on a bond between two like atoms of a non-metal or metalloid to those atoms.", "Electrons between the atoms, as in an electride, count as an atom's unless the density has a maximum there."], "caution": "The crystal's structure or ground state is in some doubt; see the notes after the results.", "values": {"mean_charges_e": {"Ag": 0.67, "Zr": 2.44, "Br": -0.38, "Cl": -0.61}, "mean_basin_volumes_Å3": {"Ag": 18.8, "Zr": 11.7, "Br": 32.5, "Cl": 27.9}}, "structure": {"cell": {"a": 13.622, "b": 7.475, "c": 5.911, "beta": 93.26}, "sites": [["Ag", "2a", 0, 0, 0], ["Ag", "4f", 0.25, 0.25, 0.5], ["Zr", "2d", 0, 0.5, 0.5], ["Br", "4i", 0.1738, 0, 0.2268], ["Cl", "4i", 0.3629, 0, 0.7543], ["Cl", "8j", 0.0822, 0.2611, 0.7359]], "relaxed_in": "r²SCAN+rVV10", "starting_structure": "a calculated one from the Alexandria database"}, "ground_state": {"method": "r²SCAN+rVV10", "program": "our DFT code", "energy_above_hull_meV_per_atom": 27, "magnetic_order": "none"}, "notes_on_the_results": {"notes": ["The remaining notes are on the crystal's structure and ground state.", "The ground state's Fermi level lies about 0.2 eV below a gap of about 2.1 eV, with 1 hole between them for every 12 atoms.", "By the formula's charges, there are holes on its Ag or its anions, which r²SCAN+rVV10 may spread too far. So the real crystal may have moments or a gap, as most other salts with such holes do in our calculations."]}, "run_times": {"this_property": ["Our DFT code, r²SCAN+rVV10 single point with Bader charges (12 atoms, 336 k-points): 32 s on 16 vCPUs (Intel Xeon)."]}}